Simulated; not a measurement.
{"formula": "Ca2SnO2Se2", "space_group": "C2/m", "property": "relaxed structure and formation energy", "method": {"name": "r²SCAN", "program": "dft", "known_error": "On compounds other than oxides and halides in our tests, it missed measured formation enthalpies by 0.06 eV per atom and volumes by 1.6% on average. Its competing phases and elements may have used any of our builds. Put on one zero, their energies agreed within 0.13 meV per atom in nine of ten, but about one magnetic run in fifty ended in another state."}, "notes": ["A learned potential took the relaxation's first steps, and DFT finished it. No distortion of lower symmetry was looked for, except any that an order of spins or orbitals brings, so the crystal may be unstable against one.", "The values with spin–orbit coupling rest on a further run, with no atom moved. All the others leave it out.", "The hull is built from a list of measured and predicted phases of these elements, in the same method. Most of those were relaxed by a learned potential and then loosely by DFT, which in a few left the potential's cell as it was.", "Our list of phases has no other structure of this formula, so none was compared.", "The gap in r²SCAN is typically 20 to 30% too narrow, by our tests."], "caution": "Some of these results are doubtful; see the notes after them.", "values": {"formation_energy_eV_per_atom": -2.079, "energy_above_hull_meV_per_atom": 58, "cohesive_energy_eV_per_atom": 4.67, "band_gap_eV": 1.98, "gap_is_direct": false, "least_direct_gap_eV": 2.05, "density_g_per_cm3": 4.7, "volume_Å3_per_atom": 19.61, "magnetic_order": "none", "formation_energy_with_spin_orbit_eV_per_atom": -2.076, "band_gap_with_spin_orbit_eV": 1.96, "least_direct_gap_with_spin_orbit_eV": 2.03, "dimensions_of_bonding": 3, "is_polar": false, "nearest_neighbours_Å": {"Sn–O": 2.01, "Ca–O": 2.28, "Sn–Se": 2.73}, "neighbours": {"Ca": "3 O (2 at 2.28 and 1 at 2.32 Å) and 5 Se (1 at 3.20, 2 at 3.29 and 2 at 3.41 Å) [CaO₃Se₅ square antiprism; 1 more Se at 4.04 Å]", "Sn": "2 O at 2.01 Å (180° apart) and 4 Se at 2.73 Å [SnO₂Se₄ octahedron]", "O": "1 Sn at 2.01 Å and 3 Ca (2 at 2.28 and 1 at 2.32 Å)", "Se": "2 Sn at 2.73 Å (89° apart) and 5 Ca (1 at 3.20, 2 at 3.29 and 2 at 3.41 Å)"}, "shortest_distances_of_other_pairs_Å": {"Ca–Ca": 3.54, "Ca–Sn": 3.56, "Sn–Sn": 3.82}, "lowest_mixture_of_other_formulas": [{"formula": "CaSnO3", "space_group": "Pnma", "share_of_atoms": 0.476, "formation_energy_eV_per_atom": -2.5, "structure_is_from": "the Materials Project"}, {"formula": "CaSe", "space_group": "Fm-3m", "share_of_atoms": 0.381, "formation_energy_eV_per_atom": -2.324, "structure_is_from": "the Materials Project"}, {"formula": "SnSe2", "space_group": "P-3m1", "share_of_atoms": 0.143, "formation_energy_eV_per_atom": -0.426, "structure_is_from": "the Materials Project"}], "energy_above_that_mixture_meV_per_atom": 58}, "structure": {"cell": {"a": 11.909, "b": 3.818, "c": 7.106, "beta": 121.85}, "sites": [["Ca", "4i", 0.1965, 0, 0.7574], ["Sn", "2a", 0, 0, 0], ["O", "4i", 0.1886, 0, 0.0773], ["Se", "4i", 0.4398, 0, 0.6857]], "relaxed_in": "r²SCAN", "before_relaxation": {"source": "a calculated one from the Alexandria database", "space_group": "C2/m", "cell": {"a": 12.07, "b": 3.847, "c": 7.173, "beta": 121.63}, "sites": [["Ca", "4i", 0.1979, 0, 0.7599], ["Sn", "2a", 0, 0, 0], ["O", "4i", 0.1893, 0, 0.0782], ["Se", "4i", 0.4408, 0, 0.6859]]}}, "notes_on_the_results": {"notes": ["In a separate calculation of its elastic constants at 0 K, a strain lowered the structure's energy, so it came out mechanically unstable. These values are for it undistorted.", "Through its 3 O and 5 Se, Ca shares faces with 3 Ca and 1 Sn, edges with 6 Ca and 3 Sn, and corners with 4 Ca and 4 Sn. Through its 2 O and 4 Se, Sn shares faces with 2 Ca, edges with 6 Ca and 2 Sn, and corners with 8 Ca.", "The formation energy is relative to fcc Ca, grey Sn, O₂ molecules and trigonal Se.", "No moments survive from a start with parallel spins.", "The band gap is indirect, from the zone-boundary point k = (1, 0, 0) to the zone-boundary point k = (0.5, 0.5, 0). The least direct gap lies at the zone-boundary point k = (0.5, 0.5, 0). Here k is in the reciprocal axes of the conventional cell."]}, "run_times": {"relaxation_and_ground_state": ["The learned potential PET-MAD, first guess at the structure, which DFT may not use (7 atoms): 12 s on 4 vCPUs (AMD EPYC).", "r²SCAN single point, 3 runs (7 atoms): from 4 s (45 k-points) to 10 s (288 k-points) on 4 vCPUs (AMD EPYC), summing to 21 s.", "r²SCAN relaxation (7 atoms, 72 k-points, 6 steps): 10 s on 4 vCPUs (AMD EPYC).", "r²SCAN single point with band energies, 2 runs (7 atoms, 72 k-points): 7 s (bands at 20 k-points) and 10 s (bands at 113 k-points) on 4 vCPUs (AMD EPYC).", "r²SCAN+SOC single point with band energies (7 atoms, 45 k-points, bands at 11 k-points): 7 s on 4 vCPUs (AMD EPYC).", "Together these used 4.5 vCPU-minutes."]}}